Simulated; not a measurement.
{"formula": "Na2Mg2O3", "space_group": "P2_1/c", "property": "Bader charges", "method": {"name": "r²SCAN, with Bader's analysis of the density", "program": "our DFT code", "known_error": "In our tests on over 100 crystals, our DFT code's and VASP's mean charges of an element differed by 0.01 e in the median, and by about 0.3 e at most, in perchlorates, where our DFT code's match a calculation with all the electrons."}, "notes": ["A Bader charge is not an oxidation state: in a salt it's usually smaller, and in an alloy it also counts how the atoms share the space.", "Our own script averages the atoms' charges, and gives any maximum of the density on a bond between two like atoms of a non-metal or metalloid to those atoms.", "The remaining notes are on the crystal's structure and ground state.", "The gap in r²SCAN is typically 20 to 30% too narrow, by our tests."], "values": {"mean_charges_e": {"Na": 0.85, "Mg": 1.72, "O": -1.71}, "mean_basin_volumes_Å3": {"Na": 9.0, "Mg": 5.1, "O": 20.6}}, "structure": {"cell": {"a": 5.798, "b": 5.978, "c": 5.843, "beta": 117.41}, "sites": [["Na", "4e", 0.1449, 0.1511, 0.4154], ["Mg", "4e", 0.3377, 0.6173, 0.5734], ["O", "2a", 0, 0, 0], ["O", "4e", 0.3753, 0.5988, 0.2489]], "relaxed_in": "r²SCAN", "starting_structure": "a calculated one, made by putting other elements into a structure from the Materials Project or the Crystallography Open Database and relaxing it with the learned potential PET-OMat"}, "ground_state": {"method": "r²SCAN", "program": "our DFT code", "energy_above_hull_meV_per_atom": 45, "magnetic_order": "none"}, "run_times": {"this_property": ["Our DFT code, r²SCAN single point with Bader charges (14 atoms, 252 k-points): 8 s on 16 vCPUs (Intel Xeon)."]}}